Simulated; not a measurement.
{"formula": "In2Ga5Al", "space_group": "P-1", "property": "relaxed structure and formation energy", "method": {"name": "r²SCAN", "program": "dft", "known_error": "On alloys and other crystals with few anions or none in our tests, it missed measured formation enthalpies by 0.05 eV per atom and volumes by 1.5% on average. Its competing phases and elements may have used any of our builds. Put on one zero, their energies agreed within 0.13 meV per atom in nine of ten, but about one magnetic run in fifty ended in another state."}, "notes": ["A learned potential took the relaxation's first steps, and DFT finished it. No distortion of lower symmetry was looked for, except any that an order of spins or orbitals brings, so the crystal may be unstable against one.", "The hull is built from a list of measured and predicted phases of these elements, in the same method. Most of those were relaxed by a learned potential and then loosely by DFT, which in a few left the potential's cell as it was.", "The states at the Fermi level are averaged over about 0.1 eV.", "A label such as Ga1 counts that element's sites, in the structure's order.", "The formation energy is relative to tetragonal In, α-Ga and fcc Al.", "Our list of phases has no other structure of this formula, so none was compared."], "values": {"formation_energy_eV_per_atom": 0.096, "energy_above_hull_meV_per_atom": 96, "cohesive_energy_eV_per_atom": 2.73, "band_gap_eV": 0.0, "states_at_fermi_level_per_eV_per_atom": 0.34, "unenhanced_sommerfeld_coefficient_mJ_per_K2_per_mol_of_atoms": 0.79, "density_g_per_cm3": 6.12, "volume_Å3_per_atom": 20.52, "magnetic_order": "none", "dimensions_of_bonding": 3, "is_polar": false, "nearest_neighbours_Å": {"Ga–Al": 2.65, "Ga–Ga": 2.68, "In–Ga": 2.89}, "neighbours": {"In": "8 Ga (6 at 2.89 to 2.98 and 2 at 3.46 to 3.52 Å), 1 Al at 3.40 Å and 2 In at 3.49 and 3.51 Å", "Ga1": "6 Ga (2 at 2.68, 2 at 2.72 and 2 at 2.73 Å), 4 In (2 at 3.46 and 2 at 3.52 Å) and 2 Al at 3.50 Å [distorted cuboctahedron]", "Ga2": "2 Al at 2.65 and 2.67 Å, 3 Ga (1 at 2.72, 1 at 3.00 and 1 at 3.12 Å) and 3 In (1 at 2.89, 1 at 2.93 and 1 at 2.95 Å)", "Ga3": "4 Ga (2 at 2.68 to 2.73 and 2 at 3.12 to 3.15 Å), 1 Al at 2.69 Å and 3 In (1 at 2.90, 1 at 2.91 and 1 at 2.98 Å)", "Al": "6 Ga (2 at 2.65, 2 at 2.67 and 2 at 2.69 Å) and 2 In at 3.40 Å"}, "lowest_mixture_of_other_formulas": [{"formula": "Ga", "share_of_atoms": 0.625}, {"formula": "In", "share_of_atoms": 0.25}, {"formula": "Al", "share_of_atoms": 0.125}], "energy_above_that_mixture_meV_per_atom": 96}, "structure": {"cell": {"a": 4.397, "b": 6.038, "c": 6.588, "alpha": 81.88, "beta": 76.18, "gamma": 76.08}, "sites": [["In", "2i", 0.2531, 0.4889, 0.7498], ["Ga", "1a", 0, 0, 0], ["Ga", "2i", 0.1148, 0.7936, 0.377], ["Ga", "2i", 0.3752, 0.214, 0.1328], ["Al", "1f", 0.5, 0, 0.5]], "relaxed_in": "r²SCAN", "before_relaxation": {"source": "a calculated one from the Alexandria database", "space_group": "P-1", "cell": {"a": 4.66, "b": 5.986, "c": 6.492, "alpha": 83.42, "beta": 75.39, "gamma": 74.87}, "sites": [["In", "2i", 0.2554, 0.4909, 0.7496], ["Ga", "1a", 0, 0, 0], ["Ga", "2i", 0.1093, 0.7888, 0.3788], ["Ga", "2i", 0.3781, 0.2185, 0.1338], ["Al", "1f", 0.5, 0, 0.5]]}}, "notes_on_the_results": {"notes": ["No moments survive from a start with parallel spins."]}, "run_times": {"relaxation_and_ground_state": ["The learned potential PET-MAD, first guess at the structure, which DFT may not use (8 atoms): 9 s on 4 vCPUs (Intel Xeon).", "r²SCAN single point, 2 runs (8 atoms): 14 s (60 k-points, spin-polarised) and 17 s (216 k-points, light settings) on 4 vCPUs (AMD EPYC).", "r²SCAN single point, 2 runs (8 atoms): 10 s (216 k-points, spin-polarised, light settings) and 11 s (528 k-points) on 16 vCPUs (AMD EPYC).", "r²SCAN relaxation, 2 runs (8 atoms): 21 s (240 k-points, 10 steps) and 25 s (528 k-points, 7 steps) on 16 vCPUs (AMD EPYC).", "r²SCAN single point with band energies (8 atoms, 315 k-points, bands at 724 k-points): 19 s on 16 vCPUs (AMD EPYC).", "Together these used 26 vCPU-minutes."]}}